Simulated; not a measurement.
{"reaction": "Ge(NHtBu)4 → Ge(NH2)(NHtBu)3 + Me2C=CH2", "what": "Loss of an alkene from NHtBu in tetrakis(tert-butylamino)germane, in the gas", "ligands": {"NHtBu": "tert-butylamido", "NH2": "amido"}, "about": "Each species is calculated as one uncharged molecule in vacuum, in its lowest form found, whatever its form in a real solid, liquid or vapour. Molecules are chosen to fill series, and some have never been made.", "series": ["Loss of an alkene from NHtBu in M(NHtBu)4, in the gas", "Loss of an alkene from X in GeX4, in the gas", "Loss of an alkene from NHtBu in Ge(NHtBu)Z3, in the gas"], "method": {"program": "The DFT code, in Gaussian basis sets, with all electrons and scalar relativity (X2C).", "structures": "Shapes, conformers and spins were searched with the learned potential OrbMol-v2. The lowest few of each spin were then relaxed in PBE0-D3(BJ), which also gave the harmonic vibrations. That used x2c-TZVPPall on C and H, and the energies' basis on other atoms.", "energies": "Single points on those structures, each with a search for lower electronic states, in x2c-TZVPPall (quadruple zeta from K on) with added diffuse functions, and with no counterpoise correction. Open shells are unrestricted, and so is a singlet where that lowers it. Each species has the spin that is lowest in ωB97M-V, which is the main method. ωB97M(2) is a double hybrid.", "thermal_terms": "An ideal gas at 1 bar, of rigid rotors with PBE0-D3(BJ)'s unscaled harmonic vibrations. The entropy of modes under about 100 cm⁻¹ is damped by Grimme's formula. Only one conformer counts, so entropies and free energies of floppy molecules are rough. All the methods share these terms, and the spin–orbit shift.", "charges_and_bond_orders": "Intrinsic charges and spin populations come from the DFT code's own form of intrinsic atomic orbitals, and bond orders are Wiberg–Mayer indices in similar orbitals.", "spin_orbit_coupling": "Only degenerate radicals' first-order lowering is counted, from their PBE0 orbitals, or for a free atom from the DFT code's built-in PBE atom."}, "check_against_measurements": "This kind of step is unchecked, as the check had no such case. On 16 measured enthalpies of reductive elimination (of H2, CH4, SiH4 or a halogen, mostly from groups 13 and 14), ωB97M-V is off by a mean of 11 kJ/mol (3.7%), and passes the marks that were set beforehand.", "check_of_the_search": "Of 139 random reactions that were searched again, with 2.5 times the effort and other random starts, 0 of 263 species and 2 of 32 saddles came out over 4 kJ/mol lower. The largest fall in a barrier was 41 kJ/mol (13%). The reaction enthalpies moved by a mean of 0.1 kJ/mol (0.04%). That leaves out 1 whose repeat hadn't ended.", "products_less_reactants": {"enthalpy_at_298_K_kJ_per_mol": {"ωB97M-V": 59.8, "PBE0-D3(BJ)": 63.6, "r²SCAN-D4": 54.5, "ωB97M(2)": 60.4}, "agreement": "The 4 values agree on its sign. They span 9 kJ/mol, or 15% of ωB97M-V's.", "its_parts_kJ_per_mol": {"ωB97M-V electronic energy": 69.1, "spin–orbit shift": 0.0, "PBE0-D3(BJ) zero-point energy": -11.2, "heating to 298 K": 1.9}, "PBE0-D3(BJ)_entropy_at_298_K_J_per_mol_K": 197, "ωB97M-V_Gibbs_energy_at_1_bar_kJ_per_mol": {"298 K": 1, "500 K": -41, "700 K": -82}, "D3(BJ)_dispersion's_part_of_PBE0's_value_kJ_per_mol": 28.2}, "barrier": {"path": "One step, in the reactant's spin, in which a hydrogen moves from the alkyl group's second carbon to the ligand's donor atom, whose bond to that group breaks. No other mechanism was searched, and one may be faster.", "search": "It's the lowest found in 48 tries with the learned potential OrbMol-v2, refined in PBE0-D3(BJ). Only the potential's own saddle, which lies close by, was followed downhill to both sides.", "check_against_measurements": "This kind of step is unchecked, as the check had no such case. A check on 9 measured activation energies (of β-hydride elimination from alkyls of B, Al and Ga, and of the decay of SiH4, Si2H6 and GeH4) missed its marks, as only 5 gave a saddle in PBE0. With ωB97M-V added for such saddles, 9 of the same cases give one, and ωB97M-V is off by a mean of 10 kJ/mol (6.3%), and most on Si2H6, whose saddle lies under its products. Its changes between like molecules are 83% off, and too few are clear for a verdict.", "from_the_separate_reactants_to_the_saddle_without_tunnelling": {"enthalpy_at_298_K_kJ_per_mol": {"ωB97M-V": 265.9, "PBE0-D3(BJ)": 259.2, "r²SCAN-D4": 255.9, "ωB97M(2)": 268.9}, "agreement": "The 4 values agree on its sign. They span 13 kJ/mol, or 5% of ωB97M-V's.", "its_parts_kJ_per_mol": {"ωB97M-V electronic energy": 281.1, "spin–orbit shift": 0.0, "PBE0-D3(BJ) zero-point energy": -14.0, "heating to 298 K": -1.1}, "PBE0-D3(BJ)_entropy_at_298_K_J_per_mol_K": -8, "ωB97M-V_Gibbs_energy_at_1_bar_kJ_per_mol": {"298 K": 268, "500 K": 270, "700 K": 272}, "D3(BJ)_dispersion's_part_of_PBE0's_value_kJ_per_mol": -3.9}, "saddle_in_PBE0-D3(BJ)": {"imaginary_wavenumber_cm⁻¹": 1010, "breaking": [{"bond": "C–H", "length_Å": 1.699, "order": 0.28}, {"bond": "N–C", "length_Å": 1.566, "order": 0.84}], "forming": [{"bond": "N–H", "length_Å": 1.136, "order": 0.57}], "moving_hydrogen's_intrinsic_charge_e": 0.29, "centre's_intrinsic_charge_e": 1.31, "atoms_Å": "Ge 0.000 0.000 0.000; C 0.238 -3.102 -0.970; C 0.975 -2.093 -1.848; C 2.378 -2.608 -2.145; C 0.218 -1.925 -3.164; N 1.124 -0.786 -1.190; H 0.776 -3.269 -0.035; H -0.769 -2.747 -0.740; H 0.143 -4.062 -1.482; H 2.336 -3.565 -2.669; H 2.940 -2.753 -1.220; H 2.921 -1.900 -2.775; H 0.183 -2.868 -3.715; H -0.813 -1.615 -2.988; H 0.704 -1.173 -3.787; H 2.084 -0.602 -0.946; C 2.332 -1.254 1.946; C 1.008 -1.121 2.673; C 0.839 0.120 3.526; C 0.672 -2.400 3.419; N -0.183 -0.891 1.682; H 3.113 -1.432 2.686; H 2.586 -0.329 1.424; H 2.348 -2.080 1.229; H 0.743 -0.110 4.588; H 1.660 0.834 3.399; H -0.460 -0.105 2.455; H -0.277 -2.293 3.950; H 1.447 -2.598 4.160; H 0.609 -3.267 2.752; H -0.804 -1.692 1.596; C -3.053 0.545 1.150; C -2.855 0.623 -0.356; C -4.039 -0.035 -1.057; C -2.762 2.089 -0.775; N -1.656 -0.132 -0.744; H -3.985 1.041 1.427; H -2.246 1.046 1.690; H -3.109 -0.492 1.485; H -4.130 -1.079 -0.755; H -4.970 0.483 -0.817; H -3.910 -0.005 -2.143; H -3.681 2.626 -0.529; H -2.600 2.172 -1.852; H -1.931 2.574 -0.261; H -1.571 -0.156 -1.751; C 1.066 3.952 0.604; C 1.362 2.620 -0.079; C 2.860 2.327 0.020; C 0.956 2.697 -1.545; N 0.578 1.595 0.600; H 1.640 4.761 0.148; H 0.004 4.190 0.528; H 1.328 3.905 1.664; H 3.109 1.399 -0.500; H 3.452 3.129 -0.427; H 3.161 2.223 1.065; H -0.100 2.949 -1.642; H 1.134 1.746 -2.053; H 1.539 3.465 -2.057; H 0.679 1.589 1.612"}}, "rates": {"method": "Transition-state theory for this one path, with no tunnelling or recrossing. It's capped where the step or its reverse would outrun the collisions of hard spheres 5 Å across. It's the forward rate alone, in the high-pressure limit, so a small molecule at a reactor's pressure can be far slower, and a surface far faster. The rates aren't checked against measurements, and an error of 10 kJ/mol changes one 8-fold at 300 °C. The methods share their entropies, whose error can be tenfold too, and isn't in the spread.", "200 °C": {"log10_of_the_rate_per_s": {"ωB97M-V": -16.8, "PBE0-D3(BJ)": -16.1, "r²SCAN-D4": -15.7, "ωB97M(2)": -17.1}, "spread_across_methods_in_powers_of_ten": 1.4, "in_ωB97M-V": {"set_by": "the saddle", "ΔH_kJ_per_mol": 265, "log10_of_the_prefactor_of_exp(−ΔH/RT)_per_s": 12.5}}, "300 °C": {"log10_of_the_rate_per_s": {"ωB97M-V": -11.6, "PBE0-D3(BJ)": -11.0, "r²SCAN-D4": -10.7, "ωB97M(2)": -11.9}, "spread_across_methods_in_powers_of_ten": 1.2, "in_ωB97M-V": {"set_by": "the saddle", "ΔH_kJ_per_mol": 265, "log10_of_the_prefactor_of_exp(−ΔH/RT)_per_s": 12.5}}, "400 °C": {"log10_of_the_rate_per_s": {"ωB97M-V": -8.0, "PBE0-D3(BJ)": -7.4, "r²SCAN-D4": -7.2, "ωB97M(2)": -8.2}, "spread_across_methods_in_powers_of_ten": 1.0, "in_ωB97M-V": {"set_by": "the saddle", "ΔH_kJ_per_mol": 265, "log10_of_the_prefactor_of_exp(−ΔH/RT)_per_s": 12.6}}}, "species": [{"species": "Ge(NHtBu)4", "name": "tetrakis(tert-butylamino)germane", "formula": "C16H40GeN4", "spin": "singlet", "starts_relaxed": {"by the learned potential": 48, "by DFT, until clearly higher": 2}, "in_PBE0-D3(BJ)": {"bonds_to_the_centre": [{"ligand": "NHtBu", "count": 4, "distances_Å": {"Ge–N": 1.83}, "bond_order": 0.83, "relaxed_force_constant_N_per_m": 309, "ligand's_intrinsic_charge_e": -0.33}], "angles_degrees": {"N–Ge–N": [104, 105, 108, 109, 116]}, "centre's_charge_e": {"intrinsic": 1.31, "Bader": 2.22}, "dipole_moment_D": 0.86, "highest_filled_level_eV": -6.13, "orbital_gap_eV": 5.81, "zero_point_energy_kJ_per_mol": 1455.4, "entropy_at_298_K_J_per_mol_K": 754, "strongest_harmonic_infrared_bands_[cm⁻¹,km/mol]": [[1262, 363], [1402, 186], [3038, 214], [3117, 210], [3130, 217]], "atoms_Å": "Ge 0.000 0.000 0.000; C -0.142 -3.046 -1.276; C 0.892 -2.128 -1.914; C 2.212 -2.882 -2.059; C 0.413 -1.705 -3.306; N 1.135 -0.969 -1.059; H 0.209 -3.409 -0.310; H -1.090 -2.527 -1.123; H -0.323 -3.908 -1.920; H 2.096 -3.758 -2.701; H 2.570 -3.210 -1.082; H 2.977 -2.240 -2.504; H 0.291 -2.570 -3.964; H -0.548 -1.191 -3.252; H 1.133 -1.026 -3.769; H 1.916 -0.423 -1.386; C 2.034 -0.202 2.613; C 0.838 -1.144 2.592; C 0.241 -1.226 3.994; C 1.309 -2.534 2.162; N -0.200 -0.612 1.710; H 2.801 -0.587 3.288; H 1.741 0.789 2.964; H 2.480 -0.105 1.621; H 0.969 -1.616 4.708; H -0.086 -0.239 4.326; H -0.627 -1.892 4.003; H 0.466 -3.229 2.130; H 2.049 -2.934 2.860; H 1.755 -2.488 1.168; H -1.048 -1.156 1.785; C -3.111 0.641 1.102; C -2.851 0.714 -0.397; C -4.040 0.113 -1.140; C -2.688 2.179 -0.807; N -1.677 -0.094 -0.739; H -4.002 1.217 1.355; H -2.271 1.041 1.672; H -3.274 -0.393 1.412; H -4.184 -0.929 -0.848; H -4.956 0.668 -0.928; H -3.874 0.143 -2.221; H -3.580 2.759 -0.558; H -2.528 2.257 -1.885; H -1.830 2.620 -0.299; H -1.600 -0.179 -1.743; C 1.199 3.984 -0.274; C 1.408 2.537 -0.717; C 2.910 2.235 -0.709; C 0.856 2.369 -2.127; N 0.681 1.679 0.209; H 1.733 4.678 -0.927; H 0.137 4.235 -0.289; H 1.569 4.130 0.745; H 3.112 1.214 -1.038; H 3.457 2.915 -1.367; H 3.313 2.342 0.301; H -0.202 2.626 -2.158; H 0.966 1.342 -2.481; H 1.390 3.020 -2.820; H 0.915 1.867 1.171"}}, {"species": "Ge(NH2)(NHtBu)3", "name": "aminotris(tert-butylamino)germane", "formula": "C12H32GeN4", "spin": "singlet", "starts_relaxed": {"by the learned potential": 52, "by DFT, until clearly higher": 2}, "in_PBE0-D3(BJ)": {"bonds_to_the_centre": [{"ligand": "NH2", "count": 1, "distances_Å": {"Ge–N": 1.843}, "bond_order": 0.83, "relaxed_force_constant_N_per_m": 298, "ligand's_intrinsic_charge_e": -0.34}, {"ligand": "NHtBu", "count": 2, "distances_Å": {"Ge–N": 1.834}, "bond_order": 0.84, "relaxed_force_constant_N_per_m": 312, "ligand's_intrinsic_charge_e": -0.33}, {"ligand": "NHtBu", "count": 1, "distances_Å": {"Ge–N": 1.82}, "bond_order": 0.85, "relaxed_force_constant_N_per_m": 329, "ligand's_intrinsic_charge_e": -0.32}], "angles_degrees": {"N–Ge–N": [100, 104, 106, 111, 118, 120]}, "centre's_charge_e": {"intrinsic": 1.32, "Bader": 2.2}, "dipole_moment_D": 1.13, "highest_filled_level_eV": -6.23, "orbital_gap_eV": 5.87, "zero_point_energy_kJ_per_mol": 1160.9, "entropy_at_298_K_J_per_mol_K": 661, "strongest_harmonic_infrared_bands_[cm⁻¹,km/mol]": [[579, 198], [1263, 279], [1402, 142], [3038, 171], [3130, 240]], "atoms_Å": "Ge 0.000 0.000 0.000; N 0.922 0.725 1.421; H 0.554 0.478 2.329; H 0.987 1.732 1.370; C -2.830 -0.217 1.671; C -2.728 0.899 0.640; C -4.061 1.023 -0.093; C -2.424 2.221 1.350; N -1.709 0.564 -0.353; H -3.604 0.016 2.404; H -3.088 -1.163 1.191; H -1.891 -0.355 2.211; H -4.869 1.272 0.598; H -4.010 1.812 -0.849; H -4.303 0.087 -0.598; H -3.217 2.488 2.053; H -1.485 2.154 1.903; H -2.330 3.030 0.622; H -1.686 1.266 -1.081; C 1.898 1.081 -3.578; C 1.022 0.130 -2.768; C -0.400 0.173 -3.312; C 1.567 -1.294 -2.896; N 1.032 0.603 -1.383; H 2.924 1.076 -3.200; H 1.515 2.100 -3.511; H 1.928 0.784 -4.629; H -1.064 -0.479 -2.741; H -0.796 1.190 -3.271; H -0.415 -0.156 -4.352; H 1.572 -1.621 -3.939; H 0.957 -1.986 -2.314; H 2.592 -1.343 -2.522; H 1.982 0.718 -1.054; C 0.373 -2.701 2.441; C 0.668 -2.737 0.938; C 0.373 -4.138 0.408; C 2.136 -2.408 0.702; N -0.172 -1.800 0.202; H -0.686 -2.894 2.628; H 0.955 -3.453 2.979; H 0.623 -1.725 2.858; H 0.974 -4.888 0.924; H -0.681 -4.393 0.556; H 0.588 -4.190 -0.661; H 2.371 -1.400 1.051; H 2.378 -2.475 -0.359; H 2.771 -3.110 1.245; H -1.141 -2.080 0.182"}}, {"species": "Me2C=CH2", "name": "isobutene", "formula": "C4H8", "smiles": "C=C(C)C", "spin": "singlet"}], "run_times": ["search over shapes, conformers and spins, with the learned potential OrbMol-v2, 3 runs (12 to 61 atoms): 18 to 1,372 s each on 4 vCPUs (AMD EPYC, Intel Xeon).", "PBE0-D3(BJ) relaxations and vibrations, in the DFT code, 2 runs (49 to 61 atoms): 536 to 2,015 s each on 32 vCPUs (AMD EPYC, Intel Xeon).", "single points in four functionals, with PBE0's charges and bond orders, in the DFT code, 3 runs (49 to 61 atoms): 316 to 543 s each on 32 vCPUs (AMD EPYC, Intel Xeon).", "PBE0-D3(BJ) relaxations and vibrations, in the DFT code (12 atoms): 16 s on 4 vCPUs (AMD EPYC).", "single points in four functionals, with PBE0's charges and bond orders, in the DFT code (12 atoms): 53 s on 4 vCPUs (AMD EPYC).", "search for the saddle point, with the learned potential OrbMol-v2 (61 atoms): 5,800 s on 4 vCPUs (AMD EPYC).", "PBE0-D3(BJ) saddle search and vibrations, in the DFT code (61 atoms): 1,002 s on 32 vCPUs (Intel Xeon)."]}